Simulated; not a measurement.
{"formula": "Ti3Te2Se2", "space_group": "C2/m", "property": "magnetic ordering temperature, exchange couplings and magnons", "method": {"name": "r²SCAN linear response, with a classical Monte Carlo", "program": "The DFT code and UppASD 6.0.2"}, "notes": ["The spins are turned slightly, with all the electrons free to relax, and the energy is mapped on E = −Σ J e·e over pairs of unit vectors, so a positive J favours parallel spins.", "The model leaves out anisotropy, which can hold a collinear order against a small gain.", "The Curie–Weiss temperature is much rougher than an ordering temperature, and can have the wrong sign where couplings compete.", "A coupling's neighbours are the number of such pairs that an atom of its first site has, on average.", "An element's sites are numbered as they come in the structure.", "The values leave out spin–orbit coupling.", "The remaining notes are on the crystal's structure and ground state.", "Without a U, r²SCAN can turn an insulating sulfide or selenide with moments into a metal, as r²SCAN did GaV₄S₈ in our tests, though most such metals had no gap in HSE06 either.", "r²SCAN can give a metal moments that are too large, or that the real one lacks, and can choose the wrong order."], "caution": "Some of these results are doubtful; see the notes after them.", "values": {"curie_temperature_K": null, "mean_field_temperature_K": null, "curie_weiss_temperature_K": 94, "model_keeps_the_order": false, "magnon_bandwidth_meV": null, "mean_spins_with_what_they_induce_μB": {"Ti1": 0.91, "Ti2": 0.94}, "chief_couplings": [{"pair": "Ti1–Ti2", "distance_Å": 3.17, "neighbours": 2, "spins": "opposed", "J_meV": -24.0}, {"pair": "Ti1–Ti2", "distance_Å": 4.61, "neighbours": 4, "spins": "opposed", "J_meV": -4.1}, {"pair": "Ti1–Ti2", "distance_Å": 4.94, "neighbours": 4, "spins": "opposed", "J_meV": 3.1}, {"pair": "Ti2–Ti2", "distance_Å": 3.19, "neighbours": 2, "spins": "parallel", "J_meV": 42.3}, {"pair": "Ti2–Ti2", "distance_Å": 3.78, "neighbours": 2, "spins": "parallel", "J_meV": -9.7}, {"pair": "Ti2–Ti2", "distance_Å": 4.62, "neighbours": 2, "spins": "parallel", "J_meV": 4.3}, {"pair": "Ti2–Ti2", "distance_Å": 6.22, "neighbours": 2, "spins": "parallel", "J_meV": -2.9}, {"pair": "Ti2–Ti2", "distance_Å": 6.22, "neighbours": 1, "spins": "parallel", "J_meV": 0.3}, {"pair": "Ti1–Ti1", "distance_Å": 3.78, "neighbours": 2, "spins": "parallel", "J_meV": -1.9}]}, "structure": {"cell": {"a": 13.972, "b": 3.782, "c": 6.778, "beta": 117.04}, "sites": [["Ti", "2a", 0, 0, 0], ["Ti", "4i", 0.2538, 0, 0.1929], ["Te", "4i", 0.3666, 0, 0.6886], ["Se", "4i", 0.1168, 0, 0.7886]], "relaxed_in": "r²SCAN", "starting_structure": "a calculated one from the Materials Project"}, "ground_state": {"method": "r²SCAN", "program": "dft", "energy_above_hull_meV_per_atom": 0, "magnetic_order": "ferrimagnetic"}, "notes_on_the_results": {"notes": ["In this calculation it is a metal.", "All of one atom's couplings add up to: Ti1 +51.0, Ti2 +101 meV. In such a sum each counts as positive where it favours this order. The model fades them out between 12 and 24 Å, and each sum is of the faded ones, though the chief couplings are given whole. In the model, parallel spins lie 31 meV per spin above this order, with the structure held.", "Cooled in UppASD, the model ends in a spiral or canted state, 3.1 meV per spin below this order. That gain is 6.9% of the cooled state's energy. In that state the Ti2–Ti2 pairs at 3.19 Å that are parallel in this order have a mean cosine of +0.75, and the Ti2–Ti2 pairs at 3.78 Å that are parallel in this order have a mean cosine of +0.12.", "In a classical Monte Carlo (UppASD) the cooled state orders at 127 K, against 368 K in mean field. Since that state isn't the collinear order that was calculated, neither of its temperatures is given as a value. Couplings from small turns may not hold so far from the calculated order, so they suggest only that turning some spins would lower it. Moments this small change their size as they turn, which the model leaves out, so the temperatures may be wrong by a factor of two or more. In a ferrimagnet the Curie–Weiss temperature describes only the susceptibility far above the transition, and says little about the transition itself.", "The response is on a k-mesh of 640 points, with a smearing of 0.1 eV.", "A metal's distant couplings converge slowly. In our test on 142 metals of up to 16 atoms, by the force theorem, a k-mesh 1.5 times as fine, with the couplings faded out by 36 Å, changed the mean-field temperature by a median 1%. It changed those stiffnesses and magnon speeds that we would give as values by a median 3%, and one in ten by over 14%, and it reversed the order's stability against small turns in 9 of the metals."]}, "run_times": {"this_property": ["r²SCAN single point (7 atoms, 96 k-points, spin-polarised, light settings): 14 s on 4 vCPUs (AMD EPYC).", "r²SCAN single point with exchange couplings (7 atoms, 640 k-points, spin-polarised): 6.2 min on 16 vCPUs (Intel Xeon).", "UppASD, classical Heisenberg Monte Carlo temperature scan with the model's ground state (3 spins and 1,639 couplings per cell, supercells of some thousands of spins): 12 min on 2 vCPUs (AMD EPYC).", "Together these used 2.1 vCPU-hours."]}}